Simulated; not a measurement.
{"formula": "Ag5AsSe4", "space_group": "P1", "property": "surface energy and band edges", "of": {"face": "(0 0 1)", "terminations": ["half a plane of Ag, with Se at 0.64 Å beneath it as cut", "half a plane of Ag, with Se at 0.77 Å and Ag at 2.33 Å beneath it as cut"]}, "method": {"name": "r²SCAN+rVV10 on a slab", "program": "dft"}, "notes": ["The cut leaves half of one plane on each side, and a face that ends in a whole plane can have very different values.", "The slab's two sides differ, so its energy and stress are their means, and any pair of numbers is in the order of the terminations.", "The slab is bare and stoichiometric. A learned potential (PET-OMat) chose its cut.", "The remaining notes are on the crystal's structure and ground state.", "r²SCAN+rVV10 puts Cu's and Ag's filled d levels too high, so such a compound's gap is typically 0.6 to 1.1 eV too narrow, and can close."], "caution": "Some of these results are doubtful; see the notes after them.", "structure": {"cell": {"a": 4.361, "b": 6.647, "c": 7.8, "alpha": 94.12, "beta": 91.54, "gamma": 80.26}, "sites": [["Ag", "1a", 0, 0, 0], ["Ag", "1a", -0.3231, 0.2963, 0.6479], ["Ag", "1a", 0.2505, 0.983, 0.6653], ["Ag", "1a", 1.1072, 0.5625, 0.8159], ["Ag", "1a", 0.4352, -0.0041, 0.2994], ["As", "1a", 0.1121, 0.5599, 0.3138], ["Se", "1a", -0.0777, 0.2426, 0.3501], ["Se", "1a", 0.4154, 0.2237, 0.9179], ["Se", "1a", 0.8449, 0.7511, 0.5593], ["Se", "1a", 0.7465, 0.7, 0.0988]], "relaxed_in": "r²SCAN+rVV10", "starting_structure": "a calculated one from the Alexandria database", "slab": {"atoms": 60, "thickness_A": 23.3, "surface_cell": {"a": 6.65, "b": 8.72, "gamma": 80.3}}}, "values": {"mean_surface_energy_J_per_m2": null, "ionisation_energy_eV": null, "electron_affinity_eV": null}, "ground_state": {"method": "r²SCAN+rVV10", "program": "dft", "energy_above_hull_meV_per_atom": 28, "magnetic_order": "none"}, "notes_on_the_results": {"notes": ["As cut, the slab has an electric field inside, from a polar cut or from charge that passes between its sides, and it wasn't relaxed. Another termination of this face needn't have one. Such a field tilts a slab's levels, and makes its energy depend on its thickness. So its figures are unreliable, and none is given as a value.", "The cut breaks 10.5 Ag–Se (2.61 to 3.07 Å) bonds per nm², besides 5.3 Ag–Ag (2.84 to 3.12 Å) and 3.5 Ag–Se (3.43 Å) contacts, for the two new faces together.", "The remaining notes are on the crystal's structure and ground state.", "The crystal's relaxation moved far from the starting structure."], "on_the_method": {"known_error": "None applies, since it gives no value."}}, "run_times": {"this_property": ["The learned potential PET-OMat, first guess at the structure, which DFT may not use (10 atoms): 12 s on 4 vCPUs (AMD EPYC).", "The learned potential PET-OMat, screening and relaxations of candidate slabs, 5 runs (at most 128 atoms): from 97 s (1 face) to 4.8 min (14 faces) on 16 vCPUs, summing to 12 min.", "r²SCAN+rVV10 single point, 35 runs: from 15 s (20 atoms, 36 k-points) to 23 min (100 atoms, 35 k-points, cell with vacuum) on 16 vCPUs, summing to 2.1 h.", "r²SCAN+rVV10 single point, 4 runs (10 atoms): from 27 s (72 k-points) to 34 s (60 k-points) on 4 vCPUs (Intel Xeon), summing to 2.0 min.", "r²SCAN+rVV10 relaxation in a fixed cell, 5 runs (cell with vacuum): from 52 s (30 atoms, 8 k-points, 8 steps) to 7.7 min (60 atoms, 9 k-points, 12 steps) on 16 vCPUs, summing to 15 min.", "r²SCAN+rVV10 single point with band energies, 2 runs (cell with vacuum): 3.0 min (40 atoms, 21 k-points, bands at 26 k-points) and 12 min (60 atoms, 49 k-points, bands at 20 k-points) on 16 vCPUs (Intel Xeon).", "r²SCAN+rVV10 single point with band energies, 2 runs (10 atoms, bands at 1 k-point): 23 s (40 k-points) and 34 s (72 k-points) on 4 vCPUs (Intel Xeon).", "HSE06 single point with band energies (10 atoms, 72 k-points, bands at 4 k-points): 1.7 min on 16 vCPUs (Intel Xeon).", "HSE06 single point (30 atoms, 8 k-points, cell with vacuum): 3.6 min on 16 vCPUs (Intel Xeon).", "Together these used 47 vCPU-hours.", "These runs were for 9 cuts of its faces together."]}}